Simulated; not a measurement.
{"formula": "Rb3GaBi2", "space_group": "Ibam", "property": "effective masses", "method": {"name": "r²SCAN+rVV10 without spin–orbit coupling or phonons, as the bare bands' conductivity masses, averaged over each edge's carriers at 300 K", "program": "The DFT code and BoltzTraP2 26.3.1", "known_error": "In our tests on two lead chalcogenides, of whose gaps spin–orbit coupling takes much, masses without it were about four times the measured ones or more."}, "notes": ["A carrier's mass is the harmonic mean over directions.", "The distance to the next band is the least at one k-point, among the states within 0.1 eV of the edge.", "A density-of-states mass gives the effective density of states at 300 K, and can lie under the conductivity mass where a band isn't parabolic.", "Coordinates of k are in the reciprocal axes of the conventional cell.", "The remaining notes are on the crystal's structure and ground state.", "Without spin–orbit coupling, the gap in r²SCAN+rVV10 of a compound of Pb, Bi or Po can be far wider than the real one, as it is in PbTe and Bi₂Te₃.", "With spin–orbit coupling a gap in r²SCAN+rVV10 is usually too narrow, so it needn't be nearer the real one than the gap without."], "caution": "Some of these results are doubtful; see the notes after them.", "structure": {"cell": {"a": 9.004, "b": 15.251, "c": 7.511}, "sites": [["Rb", "4a", 0, 0, 0.25], ["Rb", "8j", 0.1938, 0.3278, 0], ["Ga", "4b", 0.5, 0, 0.25], ["Bi", "8j", 0.1803, 0.5906, 0]], "relaxed_in": "r²SCAN+rVV10", "starting_structure": "a calculated one, made by putting other elements into a structure from the Materials Project or the Crystallography Open Database and relaxing it with the learned potential PET-OMat"}, "values": {"electron_mass_mₑ": 0.088, "electron_masses_by_direction_mₑ": {"along a": 0.079, "along c": 0.091, "along b": 0.096}, "electron_density_of_states_mass_mₑ": 0.079, "effective_density_of_conduction_states_at_300_K_per_cm3": 5.6e+17, "conduction_bottom_at": "Γ", "distance_to_the_next_conduction_band_eV": 0.87, "hole_mass_mₑ": 1.3, "hole_masses_by_direction_mₑ": {"along b": 1.2, "along c": 1.2, "along a": 1.8}, "hole_density_of_states_mass_mₑ": 3.7, "effective_density_of_valence_states_at_300_K_per_cm3": 1.8e+20, "valence_top_at": "near k = (0, 0, 0.27)", "distance_to_the_next_valence_band_eV": 0.01}, "ground_state": {"method": "r²SCAN+rVV10", "program": "dft", "energy_above_hull_meV_per_atom": 30, "magnetic_order": "none"}, "notes_on_the_results": {"notes": ["Spin–orbit coupling, which is left out, takes much of HSE06's gap, so the real masses may be far from these, and even several times lighter.", "With spin–orbit coupling HSE06 leaves little or no gap, so the real crystal may be a semimetal without these band edges.", "The remaining notes are on the crystal's structure and ground state.", "Spin–orbit coupling takes the ground state's density of states at the Fermi level from 0.00 to 0.08 per eV per atom."]}, "run_times": {"this_property": ["r²SCAN+rVV10 single point with band energies, 6 runs (12 atoms, 48 k-points): from 10 s (bands at 26 k-points) to 46 s (bands at 320 k-points) on 16 vCPUs (Intel Xeon), summing to 3.1 min.", "r²SCAN+rVV10 single point with band energies (12 atoms, 48 k-points, bands at 1 k-point): 14 s on 4 vCPUs (Intel Xeon).", "BoltzTraP2, band interpolation and Boltzmann transport (12 atoms, 5 bands, 667 irreducible k-points): 11 s on 4 vCPUs (Intel Xeon).", "Together these used 51 vCPU-minutes."]}}